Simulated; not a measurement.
{"step": "Ta(CH3)* → Ta(CH2)* + H*", "face": "Al₃Ta(110)", "about": "Part of a network of reactions for the thermal atomic layer deposition of Al3Ta on itself. The slab was cut from the crystal at rev-vdW-DF2's lattice (a = 3.846, c = 8.550 Å), and is 8.1 Å thick, with its lowest 57% of atoms held and Al outermost. In rev-vdW-DF2 it had the lowest surface energy of 23 endings of 9 low-index faces that aren't polar, each in its smallest cell, at chemical potentials midway between those of the film's equilibria with its two neighbouring solids. In rev-vdW-DF2's tests of this slab with Cl, CO and an adatom, a finer k-mesh than the energies' moved an energy of adsorption by up to 0.01 eV (0.7%), a wider cell (where the site was the same) by 0.01 eV (0.6%), and more held layers by 0.04 eV (2.3%), where the percentages are of those energies' mean size.", "method": "Plane-wave PAW DFT in our DFT code. rev-vdW-DF2 made the structures and vibrations, from starts that learned potentials proposed, and r²SCAN+rVV10, optB88-vdW and RPBE are single points on those structures. optB88-vdW is close kin to rev-vdW-DF2, so their agreement shows little, and RPBE has no dispersion, so it binds large fragments too weakly. A star marks what is adsorbed. Each fragment is alone in its cell on a clean face, where a film that grows is crowded and rough. Energies are electronic, with no zero-point energy unless they say so. The slab is Al66Ta18, with its lowest 48 atoms held, in a cell of 1.40 nm² by 25 Å, with a dipole correction. Its k-mesh is 2×2 shifted for structures and 3×3 for energies, which are extrapolated from a Gaussian smearing of 0.2 eV. Each energy had a search for lower electronic states. rev-vdW-DF2's also tested for a magnet, and the other methods have spin only where it found one. Wavenumbers are with the slab held still, so by the reduced mass the stretch of a bond to one of its atoms is too low, by up to about half where that atom is much the lighter. Reactants and products are each at their lowest found, and apart, from runs that aren't among those timed here. Atoms count as bonded within 1.22 times the sum of their covalent radii plus 0.1 Å, and hollows of different stacking aren't told apart.", "search": "The learned potential PET-MAD began 18 scans and 40 guesses with the bonds half made, and refined the lowest, which it also tried at 24 other places. Another learned potential climbed from 32 copies of the lowest tops. DFT tried 2 of the lowest paths, and a lower one may exist. Moves between sites and conformers are taken to be faster than the step. One calculator jumped between all these structures, which is the likely cause of any warning on its trajectory's energy.", "known_errors": ["Against 15 barriers of small molecules on Ru, Rh, Ir and NiAl, derived from measurements (three are those of functionals that match molecular beams, one of them RPBE), the mean absolute error was 0.41 eV (46% of the mean size) in rev-vdW-DF2, 0.50 (55%) in r²SCAN+rVV10, 0.35 (39%) in optB88-vdW and 0.16 (18%) in RPBE. On average rev-vdW-DF2 put the 7 from the gas 0.56 eV (77%) too low, the 5 splittings on the surface 0.29 eV (31%) too low and the 3 recombinations 0.28 eV (22%) too high. In rev-vdW-DF2, 29 differences between them of over 0.2 eV (0.87 on average) were 58% off, and 86% had the right sign. So rev-vdW-DF2 missed our pass mark (0.2 eV and 25%, with differences under 50% off and 85% right in sign). RPBE met it. Trends between faces are barely tested. No measured case had a halogen, a precursor or a large ligand, or was on Mo or a silicide.", "In all 26 whole reactions that were checked against tabulated enthalpies (of metal halides, carbonyls and RuO₄), all four methods put the way from the gaseous precursor to the film too far uphill, by a mean 1.6 to 1.9 eV a molecule (47% to 57% of the mean size). Their spread doesn't show this error, and how it's shared among the steps is unknown.", "A random 162 steps were searched again on PET-MAD alone, about three times as hard and from another seed. In rev-vdW-DF2 its top was over 0.1 eV lower (about 14% of a typical barrier) in 24, and that much higher in 11. Only 10 of the lower ones were converged saddles that lead to the products, and those were at most 0.5 eV lower.", "As a test of the program alone, VASP made r²SCAN+rVV10 single points on the same structures for 1099 steps of smaller fragments without spin. Its barriers differed from our DFT code's by a mean 0.004 eV (0.6% of their mean size), and by at most 0.03."], "outcome": "The top is a saddle that was converged on DFT's forces, with a negative curvature along its mode. DFT relaxations from its two sides gave the structures before and after it. Those could stop at 0.05 eV/Å, so either may be a shelf and no true minimum.", "top_above_the_reactants_eV": {"rev-vdW-DF2": 0.66, "r²SCAN+rVV10": 0.73, "optB88-vdW": 0.72, "RPBE": 0.8, "range": "0.14 eV, 19% of their mean size (0.07 eV without RPBE)"}, "reaction_energy_eV": {"rev-vdW-DF2": 0.37, "r²SCAN+rVV10": 0.44, "optB88-vdW": 0.36, "RPBE": 0.49, "range": "0.13 eV, 31% of their mean size (0.08 eV without RPBE)", "signs": "agree"}, "rates": {"about": "By transition-state theory, at kT/h over the highest in free energy of the top and the two sides, with no tunnelling, diffusion or count of equivalent paths. Where two fragments meet, a constant is per site, and is to be multiplied by both coverages. The adsorbate's atoms vibrate harmonically on a rigid slab, with imaginary modes and those under 50 cm⁻¹ raised to that, which understates the entropy of what is loosely bound.", "°C": [200, 300, 400], "forward": {"rev-vdW-DF2_zero_point_change_to_the_top_eV": -0.12, "rev-vdW-DF2_prefactor_over_the_top_at_300_°C_per_s": "1.3e+12", "log10_rate_constant_per_s": {"rev-vdW-DF2": [6.3, 7.4, 8.1], "r²SCAN+rVV10": [5.6, 6.8, 7.6], "optB88-vdW": [5.7, 6.8, 7.6], "RPBE": [4.8, 6.1, 7.0], "range": [1.5, 1.3, 1.1], "range_without_RPBE": [0.7, 0.6, 0.5]}}, "backward": {"rev-vdW-DF2_zero_point_change_to_the_top_eV": 0.02, "rev-vdW-DF2_prefactor_over_the_top_at_300_°C_per_s": "5.0e+12", "log10_rate_constant_per_s": {"rev-vdW-DF2": [9.4, 10.0, 10.4], "r²SCAN+rVV10": [9.4, 10.0, 10.4], "optB88-vdW": [8.7, 9.4, 9.9], "RPBE": [9.2, 9.8, 10.3], "range": [0.7, 0.6, 0.5], "range_without_RPBE": [0.7, 0.6, 0.5]}}}, "in_rev-vdW-DF2": {"apart": {"Ta(CH3)*": "Ta to 5 Al and 1 Ta", "Ta(CH2)*": "Ta to 5 Al and 1 Ta; C to 1 Al", "H*": "H to 2 Al"}, "along_the_path": {"before": {"eV_against_the_top_on_the_structures_mesh": -0.56, "parting_C2–H5_Å": 1.1, "bonded": "Ta to 5 Al and 1 Ta; C to 1 Al"}, "top": {"eV_against_the_top_on_the_structures_mesh": 0.0, "parting_C2–H5_Å": 1.57, "bonded": "Ta to 5 Al and 1 Ta; C to 1 Al"}, "after": {"eV_against_the_top_on_the_structures_mesh": -0.61, "parting_C2–H5_Å": 2.66, "bonded": "Ta to 4 Al and 1 Ta; C to 1 Al; H to 1 Al"}}, "at_the_top": {"bonds_to_the_slab_Å": {"Ta1–Ta(s)": [2.56], "Ta1–Al(s)": [2.73, 2.75, 2.77, 2.8, 3.32], "C2–Al(s)": [2.15]}, "own_bonds_Å": {"Ta1–C2": 2.15, "C2–H3": 1.1, "C2–H4": 1.12, "Ta1–H5": 1.86}, "bader_charge_e": -1.0, "bader_charges_e": {"Ta1": 0.12, "C2": -0.88, "H3": 0.04, "H4": 0.01, "H5": -0.28}, "work_function_eV": {"clean": 4.01, "with_it": 3.98}, "d_band_centre_of_the_bonded_atoms_when_clean_eV": 0.47, "largest_move_of_a_slab_atom_Å": 0.3, "wavenumbers_cm-1": "1073i 78 116 143 174 257 377 526 590 816 862 1301 1607 2816 3021", "structure_Å": "Ta1 0.00 0.00 1.17; C2 -1.74 0.94 2.02; H3 -2.80 0.84 2.27; H4 -1.19 1.20 2.97; H5 -1.67 -0.60 1.71; Ta(s) -0.20 0.04 -1.38; Al(s) 2.51 -0.01 -1.01; Al(s) -1.56 2.13 0.24; Al(s) 1.24 -2.25 0.26; Al(s) 1.23 2.24 0.12; Al(s) -1.49 -2.09 0.19"}}, "run_times": ["a search for a fragment's poses with the learned potential PET-MAD (89 atoms): 211 s on 16 vCPUs (AMD EPYC).", "a search for a step's saddles with the learned potential PET-MAD (89 atoms): 847 s on 16 vCPUs (AMD EPYC).", "rev-vdW-DF2 search for a saddle and its ends in our DFT code, with the learned potential PET-MAD choosing the steps (89 atoms): 723 s on 16 vCPUs (AMD EPYC).", "rev-vdW-DF2 relaxation of a slab in our DFT code (84 atoms): 35 s on 16 vCPUs (AMD EPYC).", "rev-vdW-DF2 single point on a slab in our DFT code, with a search for lower electronic states, 3 runs (84 to 89 atoms): 18 to 294 s each on 16 vCPUs (AMD EPYC).", "r²SCAN+rVV10 single point on a slab in our DFT code, with a search for lower electronic states, 2 runs (84 to 89 atoms): 126 to 173 s each on 16 vCPUs (AMD EPYC).", "optB88-vdW single point on a slab in our DFT code, with a search for lower electronic states, 2 runs (84 to 89 atoms): 29 to 48 s each on 16 vCPUs (AMD EPYC).", "RPBE single point on a slab in our DFT code, with a search for lower electronic states, 2 runs (84 to 89 atoms): 28 to 40 s each on 16 vCPUs (AMD EPYC).", "searches for saddles and their ends with a learned potential, and not DFT (89 atoms): 20 s on one shared H100.", "rev-vdW-DF2 force constants of an adsorbate by finite differences in our DFT code (89 atoms): 563 s on 16 vCPUs (AMD EPYC)."]}